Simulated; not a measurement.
{"formula": "V7Cr", "space_group": "I4/mmm", "property": "magnetic moments under pressure", "method": {"name": "r²SCAN, from cells of slightly less and more volume with the shape and atoms relaxed, at 0 K", "program": "dft", "known_error": "In our tests of r²SCAN on three strongly magnetic metals, the net moment's fall with pressure was within 12% of the measured one in two of them, but three times too small in YFe₂, and in 29 crystals whose d ln m/d ln V was 1 or more, another meta-GGA found no magnetic order in half, and typically differed by a factor of two in the rest."}, "notes": ["The remaining notes are on the crystal's structure and ground state.", "r²SCAN puts the magnetic metals Cr, Fe and Co too low in energy beside many of their compounds, so one that has been made can seem unstable, most of all where that element is among its competing phases."], "caution": "Some of these results are doubtful; see the notes after them.", "values": {"log_moment_slope_with_log_volume": null, "hydrostatic_bulk_modulus_GPa": 164}, "structure": {"cell": {"a": 4.186, "c": 11.874}, "sites": [["V", "2a", 0, 0, 0], ["V", "4e", 0, 0, 0.2489], ["V", "8g", 0, 0.5, 0.1218], ["Cr", "2b", 0, 0, 0.5]], "relaxed_in": "r²SCAN", "starting_structure": "a calculated one from the Alexandria database"}, "ground_state": {"method": "r²SCAN", "program": "dft", "energy_above_hull_meV_per_atom": 17, "magnetic_order": "antiferromagnetic", "kind_of_order_is_decided_in_this_method": false}, "notes_on_the_results": {"notes": ["With 2% less and more volume (steps of 0.02 in ln V), and the shape and atoms relaxed, in the same magnetic order, the pressure changes by +3.71 and −2.85 GPa, which is a bulk modulus of 164 GPa. Each 1% of volume changes a by 0.30% and c by 0.39%.", "The moments are lost when squeezed, so no slope is given. From the squeezed cell to the stretched one, the integral of the spin density's size is 0.000, 0.207 and 0.356 μB per atom.", "In this method a strain lowers the structure's energy, so it is mechanically unstable, and these results are for it with its symmetry kept.", "The remaining notes are on the crystal's structure and ground state.", "The magnetic order is undecided, since the lowest states are too close to rank with confidence. DFT often gives a metal weak moments that the real one lacks, so this one's may not be real."]}, "run_times": {"this_property": ["r²SCAN relaxation in a fixed cell, 6 runs (8 atoms, 864 k-points, spin-polarised): from 35 s (1 step) to 79 s (4 steps) on 16 vCPUs (Intel Xeon), summing to 6.6 min."]}}